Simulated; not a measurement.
{"formula": "SrMgP3O2N5", "space_group": "P2_1/c", "property": "phonon spectrum", "method": {"name": "harmonic phonons by finite displacements in r²SCAN", "program": "The DFT code for the forces and phonopy 4.13 for the interpolation, with our own scripts for the force constants and sums", "known_error": "In our tests of r²SCAN on insulators without moments, the highest optical frequency at Γ, without any longitudinal shift, was typically 1.3% from the measured one (91 crystals) and the entropy at 298 K 1.2% (62), with nine in ten within about 6 and 4%, but one soft polar mode was 30% too low."}, "notes": ["The force constants are from frozen waves at 8 distinct wavevectors, on a superlattice that is at least 13 Å across.", "The LO–TO splitting is from Born charges and ε∞ found by perturbation theory with r²SCAN.", "The optical frequencies at Γ are without the shift of the longitudinal modes.", "The sums over the modes are given whether or not the crystal survives to each temperature, and leave out anharmonicity and thermal expansion.", "An instability between the calculated wavevectors could be missed, as could a weak one to a uniform strain.", "The Debye temperature is that of a Debye spectrum with the same mean frequency, and can lie far from the usual one, which rests on the sound waves.", "The dispersion's lines are in the reciprocal axes of the conventional cell, and run from Γ up to the wave that doubles the primitive cell. A point with * is interpolated, which is least sure for the lowest branches, and can make a real mode imaginary. At ζ = 0 the longitudinal modes have their shift for that direction. Only the lowest and the highest modes are listed, and … stands for the rest.", "Wavevectors q are in the reciprocal axes of the conventional cell.", "The remaining notes are on the crystal's structure and ground state.", "The gap in r²SCAN is typically 20 to 30% too narrow, by our tests."], "values": {"has_imaginary_modes": false, "highest_frequency_cm-1": 1234, "optical_frequencies_at_gamma_cm-1": [83, 86, 92, 92, 96, 98, 99, 113, 116, 118, 124, 124, 135, 143, 149, 159, 162, 168, 175, 186, 187, 198, 201, 204, 214, 216, 216, 221, 240, 247, 249, 251, 263, 266, 267, 276, 277, 288, 289, 297, 303, 312, 320, 328, 328, 330, 335, 340, 353, 355, 356, 359, 362, 363, 371, 381, 394, 403, 405, 409, 410, 432, 436, 439, 442, 453, 458, 462, 469, 471, 478, 480, 492, 500, 500, 520, 531, 538, 540, 542, 543, 564, 567, 568, 570, 580, 607, 611, 615, 622, 627, 628, 643, 692, 692, 696, 712, 714, 730, 746, 762, 763, 775, 785, 808, 825, 830, 830, 831, 851, 865, 870, 875, 948, 950, 951, 957, 984, 992, 1004, 1006, 1012, 1016, 1031, 1032, 1040, 1046, 1054, 1080, 1081, 1141, 1147, 1163, 1170, 1171, 1171, 1174, 1179, 1189, 1192, 1198], "highest_longitudinal_frequency_at_gamma_cm-1": 1234, "frequencies_at_zone_boundary_cm-1": {"q = (0, 0, 1/2)": [55, 55, 64, 64, 78, 78, 95, 95, 100, 100, 112, 112, 127, 127, 129, 129, 136, 136, 164, 164, 174, 174, 184, 184, 203, 203, 215, 215, 218, 218, 226, 226, 245, 245, 256, 256, 275, 275, 280, 280, 288, 288, 305, 305, 311, 311, 323, 323, 330, 330, 345, 345, 353, 353, 366, 366, 381, 381, 382, 382, 394, 394, 416, 416, 433, 433, 443, 443, 456, 456, 472, 472, 476, 476, 488, 488, 499, 499, 528, 528, 535, 535, 551, 551, 566, 566, 574, 574, 597, 597, 615, 615, 630, 630, 638, 638, 684, 684, 716, 716, 723, 723, 750, 750, 773, 773, 801, 801, 825, 825, 832, 832, 860, 860, 873, 873, 950, 950, 954, 954, 986, 986, 1007, 1007, 1019, 1019, 1030, 1030, 1051, 1051, 1080, 1080, 1137, 1137, 1166, 1166, 1172, 1172, 1174, 1174, 1186, 1186, 1200, 1200], "q = (1/2, 1/2, 0)": [76, 76, 88, 88, 92, 92, 98, 98, 119, 119, 122, 122, 132, 132, 141, 141, 154, 154, 164, 164, 178, 178, 185, 185, 204, 204, 209, 209, 215, 215, 227, 227, 246, 246, 259, 259, 265, 265, 278, 278, 294, 294, 304, 304, 318, 318, 322, 322, 339, 339, 345, 345, 356, 356, 358, 358, 364, 364, 384, 384, 406, 406, 415, 415, 424, 424, 431, 431, 447, 447, 460, 460, 477, 477, 494, 494, 500, 500, 507, 507, 542, 542, 548, 548, 562, 562, 575, 575, 593, 593, 600, 600, 620, 620, 645, 645, 692, 692, 709, 709, 728, 728, 757, 757, 778, 778, 805, 805, 828, 828, 835, 835, 858, 858, 859, 859, 935, 935, 981, 981, 992, 992, 1012, 1012, 1022, 1022, 1029, 1029, 1041, 1041, 1077, 1077, 1132, 1132, 1161, 1161, 1166, 1166, 1175, 1175, 1198, 1198, 1205, 1205], "q = (1/2, 0, 0)": [79, 84, 84, 90, 94, 95, 98, 107, 109, 110, 114, 118, 121, 122, 142, 146, 149, 150, 159, 164, 165, 170, 179, 186, 192, 192, 196, 214, 218, 222, 229, 237, 239, 247, 251, 260, 270, 272, 273, 276, 285, 293, 294, 305, 307, 308, 311, 332, 334, 338, 348, 348, 358, 360, 362, 365, 370, 378, 381, 383, 390, 397, 411, 418, 434, 436, 439, 443, 448, 452, 455, 458, 473, 476, 482, 494, 501, 501, 513, 516, 530, 543, 550, 559, 574, 579, 590, 593, 597, 597, 598, 612, 618, 623, 626, 642, 686, 687, 711, 719, 733, 734, 745, 760, 768, 781, 784, 814, 828, 828, 834, 838, 858, 863, 867, 874, 934, 940, 966, 968, 982, 995, 1005, 1010, 1011, 1018, 1021, 1037, 1041, 1049, 1076, 1078, 1136, 1148, 1151, 1162, 1164, 1171, 1171, 1184, 1186, 1196, 1208, 1226], "q = (0, 1/2, 1/2)": [83, 83, 83, 83, 93, 93, 98, 98, 111, 111, 119, 119, 132, 132, 141, 141, 147, 147, 154, 154, 181, 181, 189, 189, 195, 195, 204, 204, 206, 206, 236, 236, 249, 249, 258, 258, 272, 272, 283, 283, 296, 296, 302, 302, 314, 314, 324, 324, 332, 332, 349, 349, 353, 353, 359, 359, 372, 372, 384, 384, 409, 409, 412, 412, 424, 424, 438, 438, 449, 449, 462, 462, 481, 481, 495, 495, 506, 506, 512, 512, 536, 536, 544, 544, 562, 562, 570, 570, 590, 590, 608, 608, 630, 630, 636, 636, 690, 690, 701, 701, 729, 729, 764, 764, 775, 775, 790, 790, 831, 831, 832, 832, 858, 858, 869, 869, 953, 953, 961, 961, 992, 992, 1018, 1018, 1019, 1019, 1032, 1032, 1053, 1053, 1079, 1079, 1109, 1109, 1158, 1158, 1171, 1171, 1178, 1178, 1187, 1187, 1205, 1205], "q = (1/2, 0, 1/2)": [84, 84, 93, 93, 95, 95, 102, 102, 107, 107, 118, 118, 121, 121, 141, 141, 149, 149, 157, 157, 173, 173, 182, 182, 190, 190, 203, 203, 216, 216, 236, 236, 246, 246, 256, 256, 272, 272, 278, 278, 282, 282, 298, 298, 309, 309, 319, 319, 342, 342, 346, 346, 358, 358, 366, 366, 371, 371, 380, 380, 393, 393, 421, 421, 432, 432, 439, 439, 456, 456, 461, 461, 476, 476, 483, 483, 495, 495, 510, 510, 531, 531, 575, 575, 576, 576, 582, 582, 591, 591, 608, 608, 621, 621, 637, 637, 688, 688, 716, 716, 731, 731, 753, 753, 767, 767, 806, 806, 827, 827, 835, 835, 858, 858, 872, 872, 936, 936, 970, 970, 987, 987, 1007, 1007, 1014, 1014, 1030, 1030, 1044, 1044, 1078, 1078, 1143, 1143, 1156, 1156, 1168, 1168, 1174, 1174, 1192, 1192, 1219, 1219], "q = (0, 1/2, 0)": [86, 86, 90, 90, 96, 96, 99, 99, 111, 111, 117, 117, 129, 129, 140, 140, 143, 143, 150, 150, 172, 172, 181, 181, 196, 196, 207, 207, 224, 224, 242, 242, 243, 243, 261, 261, 268, 268, 273, 273, 297, 297, 309, 309, 316, 316, 320, 320, 330, 330, 350, 350, 357, 357, 363, 363, 371, 371, 382, 382, 396, 396, 418, 418, 437, 437, 441, 441, 447, 447, 453, 453, 482, 482, 490, 490, 501, 501, 513, 513, 541, 541, 552, 552, 559, 559, 570, 570, 594, 594, 600, 600, 627, 627, 638, 638, 685, 685, 716, 716, 717, 717, 762, 762, 783, 783, 787, 787, 827, 827, 836, 836, 856, 856, 871, 871, 953, 953, 961, 961, 991, 991, 1012, 1012, 1026, 1026, 1040, 1040, 1048, 1048, 1080, 1080, 1111, 1111, 1154, 1154, 1171, 1171, 1180, 1180, 1186, 1186, 1205, 1205], "q = (1/2, 1/2, 1/2)": [87, 87, 87, 87, 92, 92, 98, 98, 119, 119, 124, 124, 134, 134, 143, 143, 153, 153, 154, 154, 180, 180, 190, 190, 197, 197, 210, 210, 220, 220, 230, 230, 237, 237, 252, 252, 277, 277, 277, 277, 291, 291, 304, 304, 316, 316, 322, 322, 339, 339, 341, 341, 357, 357, 359, 359, 368, 368, 386, 386, 404, 404, 409, 409, 425, 425, 438, 438, 450, 450, 468, 468, 473, 473, 489, 489, 499, 499, 503, 503, 540, 540, 546, 546, 570, 570, 572, 572, 595, 595, 597, 597, 625, 625, 644, 644, 691, 691, 706, 706, 738, 738, 744, 744, 786, 786, 803, 803, 828, 828, 833, 833, 859, 859, 859, 859, 936, 936, 975, 975, 996, 996, 1015, 1015, 1020, 1020, 1026, 1026, 1045, 1045, 1076, 1076, 1133, 1133, 1160, 1160, 1163, 1163, 1184, 1184, 1187, 1187, 1209, 1209]}, "dispersion_cm-1": {"(ζ, 0, 0)": {"ζ = 0": [0, 0, 0, 83, 86, 92, 93, 95, 98, 99, 113, 116, 119, 124, 135, 143, 143, "…", 1174, 1180, 1192, 1198, 1228], "ζ = 1/4*": [54, 62, 82, 88, 92, 95, 98, 99, 101, 101, 112, 115, 121, 129, 130, "…", 1176, 1187, 1191, 1203, 1227], "ζ = 1/2": [79, 84, 84, 90, 94, 95, 98, 107, 109, 110, 114, 118, 121, 122, 142, 146, "…", 1184, 1186, 1196, 1208, 1226]}, "(0, ζ, 0)": {"ζ = 0": [0, 0, 0, 83, 86, 92, 92, 98, 98, 100, 113, 116, 119, 124, 124, 143, 149, "…", 1179, 1187, 1189, 1192, 1210], "ζ = 1/4*": [58, 60, 81, 88, 89, 94, 96, 99, 103, 104, 110, 111, 124, 126, 126, "…", 1181, 1186, 1188, 1199, 1208], "ζ = 1/2": [86, 86, 90, 90, 96, 96, 99, 99, 111, 111, 117, 117, 129, 129, 140, 140, 143, 143, 150, 150, 172, 172, 181, 181, 196, 196, 207, 207, 224, 224, "…", 1154, 1154, 1171, 1171, 1180, 1180, 1186, 1186, 1205, 1205]}, "(0, 0, ζ)": {"ζ = 0": [0, 0, 0, 83, 86, 92, 93, 95, 98, 99, 113, 116, 124, 124, 135, 138, 143, "…", 1174, 1180, 1192, 1198, 1201], "ζ = 1/4*": [29, 34, 46, 75, 84, 89, 90, 97, 98, 101, 112, 113, 123, 128, 132, "…", 1174, 1182, 1190, 1199, 1201], "ζ = 1/2": [55, 55, 64, 64, 78, 78, 95, 95, 100, 100, 112, 112, 127, 127, 129, 129, 136, 136, 164, 164, 174, 174, 184, 184, 203, 203, 215, 215, 218, 218, "…", 1166, 1166, 1172, 1172, 1174, 1174, 1186, 1186, 1200, 1200]}}, "density_of_states": {"bin_width_cm-1": 100, "percent_of_modes": [5, 13, 12, 13, 11, 9, 5, 6, 6, 4, 7, 7, 1]}, "mean_frequency_cm-1": 542, "mean_frequency_by_element_cm-1": {"Sr": 116, "Mg": 314, "P": 600, "O": 497, "N": 656}, "debye_temperature_of_the_mean_frequency_K": 1040, "widest_gap_cm-1": 57, "branch_groups": [{"branches": 96, "range_cm-1": [0, 646], "kinetic_energy_percent": {"N": 35, "P": 22, "O": 19, "Sr": 12, "Mg": 12}}, {"branches": 16, "range_cm-1": [683, 840], "kinetic_energy_percent": {"N": 52, "P": 40}}, {"branches": 4, "range_cm-1": [851, 876], "kinetic_energy_percent": {"P": 55, "N": 38}}, {"branches": 6, "range_cm-1": [933, 997], "kinetic_energy_percent": {"O": 53, "P": 39}}, {"branches": 8, "range_cm-1": [1004, 1054], "kinetic_energy_percent": {"N": 62, "P": 24, "O": 13}}, {"branches": 2, "range_cm-1": [1076, 1081], "kinetic_energy_percent": {"N": 82, "P": 17}}, {"branches": 12, "range_cm-1": [1106, 1234], "kinetic_energy_percent": {"N": 82, "P": 16}}], "zero_point_energy_meV_per_atom": 100.8, "vibrational_free_energy_meV_per_atom": {"50 K": 101, "100 K": 100, "200 K": 94, "298 K": 82, "600 K": 18, "1000 K": -118}, "vibrational_entropy_J_per_K_mol_atoms": {"50 K": 0.8, "100 K": 3.1, "200 K": 8.6, "298 K": 13.8, "600 K": 26.6, "1000 K": 38.0}, "isochoric_heat_capacity_J_per_K_mol_atoms": {"50 K": 1.8, "100 K": 5.2, "200 K": 11.0, "298 K": 15.0, "600 K": 21.0, "1000 K": 23.3}, "isochoric_specific_heat_at_298_K_J_per_g_K": 0.588, "mean_on_site_force_constant_N_per_m": {"Sr": 84, "Mg": 160, "P": 829, "O": 308, "N": 452}, "rms_displacement_along_one_axis_at_298_K_Å": {"Sr": 0.091, "Mg": 0.076, "P": 0.058, "O": 0.081, "N": 0.077}, "rms_displacement_along_one_axis_at_0_K_Å": {"Sr": 0.043, "Mg": 0.051, "P": 0.038, "O": 0.055, "N": 0.053}, "rms_displacement_by_axis_at_298_K_Å": {"Sr": {"a": 0.093, "b": 0.084, "c": 0.095}, "Mg": {"a": 0.077, "b": 0.067, "c": 0.083}, "P": {"a": 0.056, "b": 0.059, "c": 0.06}, "O": {"a": 0.079, "b": 0.077, "c": 0.087}, "N": {"a": 0.073, "b": 0.078, "c": 0.078}}}, "structure": {"cell": {"a": 6.942, "b": 6.622, "c": 13.954, "beta": 118.42}, "sites": [["Sr", "4e", 0.0188, 0.2457, 0.3935], ["Mg", "4e", 0.4797, 0.0065, 0.115], ["P", "4e", 0.2242, 0.2406, 0.7102], ["P", "4e", 0.2408, 0.7245, 0.9116], ["P", "4e", 0.4366, 0.5172, 0.1195], ["O", "4e", 0.2125, 0.0917, 0.1298], ["O", "4e", 0.2788, 0.55, 0.4502], ["N", "4e", 0.0142, 0.6997, 0.7992], ["N", "4e", 0.2295, 0.5822, 0.0029], ["N", "4e", 0.3243, 0.0239, 0.6971], ["N", "4e", 0.3911, 0.2046, 0.3381], ["N", "4e", 0.4478, 0.6889, 0.8898]], "relaxed_in": "r²SCAN", "starting_structure": "a calculated one from the Materials Project"}, "ground_state": {"method": "r²SCAN", "program": "dft", "energy_above_hull_meV_per_atom": 0, "magnetic_order": "none"}, "notes_on_the_results": {"notes": ["The zone's boundary is listed only where a wave doubles the cell. The softest mode there has 40% of its kinetic energy on Sr, 25% on P and 18% on N, and moves the atoms mostly along a. Sr moves furthest."]}, "run_times": {"this_property": ["r²SCAN single point, 328 runs: from 14 s (48 atoms, 32 k-points) to 50 s (96 atoms, 16 k-points) on 16 vCPUs (AMD EPYC), summing to 3.0 h.", "r²SCAN DFPT permittivity and Born charges with their ground state (48 atoms, 18 k-points, further k-points of its own for the field's response): 35 s on 16 vCPUs (AMD EPYC).", "phonopy, phonon spectrum and thermal properties from given force constants (48 atoms): 15 s on 4 vCPUs (AMD EPYC).", "phonopy, phonon density of states from given force constants (48 atoms): 5 s on 4 vCPUs (AMD EPYC).", "phonopy, phonon dispersion from given force constants (48 atoms): 3 s on 4 vCPUs (AMD EPYC).", "Together these used 48 vCPU-hours."]}}